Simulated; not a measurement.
{"material": "amorphous SiO₂/largely crystalline HfO₂ with an oxide layer of 75% V and 25% La", "family": "dipole layers between amorphous silica and largely crystalline hafnia", "design": {"dopant": "La", "codopant": "V", "share": 75}, "added_cations_1e14_per_cm2": {"La": 1.81, "V": 5.44}, "method": "Learned potentials made this structure. NEP89 quenched the two films, and PET-MAD relaxed them, and then, with every mass set to 25 u, melted the middle of the stack at 5000 K, held it at 3200 K for 4.5 ps, cooled it to 1400 K in 9 ps and then to 100 K, and relaxed it. r²SCAN at 500 eV (PAW, Γ point, dipole correction) then relaxed it for up to 12 steps, towards 0.12 eV/Å. Atoms tagged 0 stayed where the potentials put them, and those tagged 2 moved as one body. The undoped stacks' and crystalline oxides' values were calculated beforehand in the DFT code, with the same PAW files. A threshold shift is the vacuum step of a blank, which is the same stack with a layer of HfO₂, less this stack's.", "check_against_measurements": "This method missed its check: for six elements, differences between mean shifts were 0.32 V off, where 0.25 was allowed and predicting no change gives 0.44. That supports a large change's direction, and not its size. The other quantities are unchecked. No measured shift was compared for V.", "limits": "There is no silicon channel, gate metal or fixed charge, and the layer was put at the interface by hand. The potentials have no explicit long-range electrostatics. PET-MAD's energies favour large dipoles more than r²SCAN's do, so it probably exaggerates differences between layers. The slab's free faces can set its gap. The melt's height is fixed by an assumed volume for each oxide, which the added thickness mostly repeats.", "note": "This is one small glass. Its step scatters from glass to glass by 0.6 to 1.2 V, depending on the layer, so only the mean of many is a prediction. A state's shares are as the DFT code divides it among the atoms, and another division would give other shares.", "zero_of_the_shifts": "The blank only adds HfO₂ to HfO₂, which should shift nothing, yet its vacuum step lies 0.26 ± 0.05 V from that of the stack with no layer, for an unknown cause. So the zero of these shifts is unsure by about that much, and those from the blank were mostly more negative than the measured ones.", "threshold_shift_of_all_cells_V": {"mean": -0.343, "standard_error": 0.073, "cells": 127, "mean_from_the_stack_with_no_layer": -0.077}, "r2SCAN": {"vacuum_step_hafnia_less_silica_eV": 0.109, "slab_gap_eV": 1.217, "highest_filled_state_shares": {"Si": 0.0, "O": 0.96, "Hf": 0.04, "V": 0.0, "La": 0.0}, "lowest_empty_state_shares": {"Si": 0.02, "O": 0.27, "Hf": 0.0, "V": 0.71, "La": 0.0}, "threshold_shift_V": -2.251, "largest_force_left_eV_per_angstrom": 0.07, "dopants": {"La": {"effective_coordination_number": 5.45, "oxygen_bond_angstrom": 2.438, "share_of_its_oxygens_on_Si": 0.25, "share_of_its_oxygens_on_Hf": 0.42}, "V": {"effective_coordination_number": 3.92, "oxygen_bond_angstrom": 1.722, "share_of_its_oxygens_on_Si": 0.29, "share_of_its_oxygens_on_Hf": 0.5}}, "Si_O_Si_bridges": 42, "oxygens_on_one_Si": 12, "O_O_bonds": 0}, "structure_from_the_learned_potentials": {"cell_angstrom": [10.5, 10.5, 30.0], "elements": "Si Si O O O Si O Si Si O O Si O O Si O O O O O O Si O O Si Si Si Si O O O Si O O O O Si O Si O O O O O Si O O O Si O O Si O Si O O Si O O O Si O Si O O O O O Si O Si O Hf O Hf O O O O O O O O O Hf Hf Hf Hf O O O O O O O Hf Hf Hf O O O O O Hf Hf O O O O Hf O Hf O O O Hf O Hf Hf O Hf O O Hf O O O O Hf Hf Hf O Hf O O O O O Hf O Hf O O O O V O V O V O O O O O O O O La O La O V O O O V O V O", "tags": "11010011101110000100101101000010011000100000001101111100010111110011101111111111112121212122211211222122222122221212212212121221212111212111122211111111111111111111111111", "positions_angstrom": [[8.023, 8.935, 10.61], [5.748, 7.544, 9.551], [6.332, 1.3, 5.248], [4.642, 8.887, 15.176], [5.314, 8.679, 8.455], [4.929, 1.329, 6.102], [4.479, 1.89, 11.849], [7.906, 4.109, 10.619], [9.336, 4.196, 13.112], [9.841, 3.925, 6.975], [5.28, 3.289, 13.689], [6.653, 2.952, 12.86], [2.266, 5.562, 10.104], [1.359, 10.039, 5.495], [8.41, 9.022, 7.442], [3.289, 8.158, 5.675], [5.456, 6.79, 6.471], [7.675, 5.649, 11.018], [3.045, 9.826, 7.688], [9.927, 9.384, 7.013], [4.548, 6.612, 10.074], [8.284, 3.799, 7.437], [2.558, 1.972, 10.148], [8.327, 6.122, 17.116], [10.483, 0.13, 6.14], [8.207, 6.649, 12.162], [7.74, 1.018, 6.022], [6.879, 6.454, 7.166], [4.402, 2.863, 6.182], [0.426, 1.409, 7.01], [1.659, 6.352, 12.622], [3.821, 6.833, 6.454], [3.861, 0.31, 5.411], [3.489, 4.414, 12.205], [7.135, 7.152, 13.183], [8.003, 7.577, 6.837], [0.567, 2.962, 7.401], [3.082, 6.84, 7.932], [1.092, 2.63, 10.494], [7.867, 2.301, 7.009], [8.279, 9.181, 9.034], [9.19, 0.723, 5.269], [6.716, 6.516, 8.785], [3.444, 5.372, 5.828], [4.472, 10.071, 8.461], [1.948, 3.514, 6.827], [7.744, 3.945, 13.632], [4.371, 10.488, 9.998], [2.856, 9.693, 6.057], [8.672, 10.005, 14.185], [6.648, 3.297, 11.266], [3.484, 5.83, 9.119], [6.522, 8.31, 10.725], [6.804, 9.389, 18.469], [8.104, 3.951, 9.028], [0.556, 2.949, 9.019], [3.469, 4.04, 6.777], [8.098, 10.252, 11.529], [7.447, 10.14, 6.804], [9.413, 5.852, 12.996], [3.883, 3.02, 12.892], [9.168, 3.62, 11.564], [2.131, 5.17, 11.679], [1.746, 9.439, 16.646], [3.98, 4.497, 8.282], [5.157, 0.792, 7.635], [9.01, 7.857, 11.366], [2.574, 2.217, 13.529], [3.554, 0.971, 10.925], [7.414, 4.981, 6.741], [7.544, 10.421, 13.064], [7.176, 1.481, 13.138], [7.446, 6.876, 20.641], [0.54, 2.389, 18.986], [7.604, 1.348, 20.604], [7.805, 9.884, 17.29], [6.052, 2.834, 21.014], [4.409, 6.511, 16.667], [2.772, 4.688, 15.059], [1.302, 10.4, 19.449], [0.322, 4.959, 20.077], [9.289, 2.72, 21.012], [2.287, 9.567, 24.743], [5.777, 7.943, 21.13], [2.285, 2.883, 23.218], [2.18, 3.928, 19.585], [5.784, 8.132, 23.224], [6.337, 6.671, 17.515], [4.035, 6.728, 22.738], [10.268, 3.641, 14.276], [9.286, 9.563, 24.748], [7.534, 9.25, 22.931], [2.284, 1.507, 24.69], [9.309, 7.611, 21.045], [3.604, 0.377, 17.697], [4.037, 0.217, 24.315], [1.343, 0.542, 17.629], [0.613, 6.91, 20.494], [2.285, 6.757, 24.693], [0.535, 9.25, 22.928], [0.538, 6.729, 22.737], [6.728, 7.54, 15.664], [0.535, 4.0, 22.925], [5.785, 2.884, 23.218], [7.536, 0.216, 24.316], [2.283, 4.315, 24.744], [7.533, 6.73, 22.737], [9.747, 3.763, 17.176], [4.034, 1.479, 22.734], [7.536, 5.467, 24.317], [0.538, 1.478, 22.732], [9.285, 2.882, 23.218], [2.182, 8.005, 21.125], [5.786, 4.311, 24.747], [9.209, 0.221, 20.6], [4.035, 5.467, 24.319], [7.536, 1.478, 22.733], [1.021, 4.06, 16.12], [0.536, 5.466, 24.316], [9.286, 6.754, 24.691], [0.457, 1.192, 20.672], [4.036, 4.001, 22.93], [3.253, 7.822, 18.734], [9.285, 8.132, 23.222], [7.888, 5.053, 19.902], [4.038, 9.253, 22.926], [9.285, 1.502, 24.686], [1.829, 4.657, 17.745], [2.286, 8.133, 23.221], [3.526, 8.646, 16.985], [0.536, 0.217, 24.314], [5.12, 2.241, 16.344], [3.947, 7.17, 20.448], [7.745, 1.376, 15.711], [5.785, 9.561, 24.752], [4.092, 3.122, 18.762], [9.286, 4.313, 24.745], [2.057, 2.617, 21.084], [9.429, 3.753, 19.235], [0.445, 1.482, 11.534], [6.046, 3.962, 19.379], [5.786, 1.501, 24.685], [7.536, 4.001, 22.928], [5.782, 6.752, 24.693], [4.726, 6.574, 13.943], [5.847, 8.04, 14.323], [10.113, 0.706, 16.539], [3.593, 6.172, 15.172], [2.489, 7.446, 15.29], [9.841, 6.965, 16.986], [0.258, 6.031, 15.819], [5.574, 6.01, 19.509], [7.62, 2.665, 18.853], [6.239, 9.537, 13.357], [0.847, 10.356, 13.837], [1.128, 3.893, 11.498], [2.67, 0.001, 11.93], [5.503, 8.718, 17.775], [7.734, 3.627, 16.119], [7.495, 7.938, 18.899], [0.51, 7.736, 14.032], [6.209, 4.644, 17.405], [3.866, 2.048, 17.317], [9.658, 8.346, 16.07], [2.863, 5.518, 20.453], [2.206, 2.266, 16.619], [8.673, 0.055, 15.947], [6.548, 10.478, 19.587], [1.513, 0.93, 12.841], [0.083, 7.242, 18.51]]}, "structure_after_r2SCAN": {"cell_angstrom": [10.5, 10.5, 30.0], "elements": "Si Si O O O Si O Si Si O O Si O O Si O O O O O O Si O O Si Si Si Si O O O Si O O O O Si O Si O O O O O Si O O O Si O O Si O Si O O Si O O O Si O Si O O O O O Si O Si O Hf O Hf O O O O O O O O O Hf Hf Hf Hf O O O O O O O Hf Hf Hf O O O O O Hf Hf O O O O Hf O Hf O O O Hf O Hf Hf O Hf O O Hf O O O O Hf Hf Hf O Hf O O O O O Hf O Hf O O O O V O V O V O O O O O O O O La O La O V O O O V O V O", "tags": "11010011101110000100101101000010011000100000001101111100010111110011101111111111112121212122211211222122222122221212212212121221212111212111122211111111111111111111111111", "positions_angstrom": [[7.992, 8.944, 10.612], [5.738, 7.538, 9.547], [6.332, 1.3, 5.248], [4.41, 8.906, 15.043], [5.314, 8.679, 8.455], [4.929, 1.329, 6.102], [4.466, 1.936, 11.81], [7.896, 4.125, 10.615], [9.275, 4.205, 13.129], [9.841, 3.925, 6.975], [5.269, 3.298, 13.676], [6.634, 2.949, 12.836], [2.248, 5.577, 10.1], [1.359, 10.039, 5.495], [8.41, 9.022, 7.442], [3.289, 8.158, 5.675], [5.456, 6.79, 6.471], [7.648, 5.665, 10.984], [3.045, 9.826, 7.688], [9.927, 9.384, 7.013], [4.544, 6.602, 10.067], [8.284, 3.799, 7.437], [2.552, 1.937, 10.104], [8.102, 6.213, 17.08], [10.483, 0.13, 6.14], [8.098, 6.651, 12.174], [7.74, 1.018, 6.022], [6.879, 6.454, 7.166], [4.402, 2.863, 6.182], [0.426, 1.409, 7.01], [1.555, 6.337, 12.599], [3.821, 6.833, 6.454], [3.861, 0.31, 5.411], [3.462, 4.437, 12.207], [6.973, 7.115, 13.139], [8.003, 7.577, 6.837], [0.567, 2.962, 7.401], [3.082, 6.84, 7.932], [1.102, 2.601, 10.481], [7.867, 2.301, 7.009], [8.279, 9.181, 9.034], [9.19, 0.723, 5.269], [6.716, 6.516, 8.785], [3.444, 5.372, 5.828], [4.472, 10.071, 8.461], [1.948, 3.514, 6.827], [7.716, 3.892, 13.673], [4.366, 10.483, 9.997], [2.856, 9.693, 6.057], [8.651, 9.926, 14.082], [6.635, 3.312, 11.251], [3.472, 5.827, 9.125], [6.497, 8.312, 10.715], [6.584, 9.385, 18.424], [8.104, 3.951, 9.028], [0.556, 2.949, 9.019], [3.469, 4.04, 6.777], [8.033, 10.282, 11.488], [7.447, 10.14, 6.804], [9.296, 5.863, 13.029], [3.869, 3.04, 12.88], [9.145, 3.656, 11.571], [2.089, 5.168, 11.677], [1.474, 9.396, 16.651], [3.98, 4.497, 8.282], [5.157, 0.792, 7.635], [8.945, 7.87, 11.419], [2.583, 2.224, 13.528], [3.551, 0.973, 10.924], [7.414, 4.981, 6.741], [7.491, 10.406, 13.04], [7.143, 1.477, 13.117], [7.049, 6.812, 20.606], [0.175, 2.342, 18.903], [7.25, 1.34, 20.553], [7.845, 9.812, 17.488], [5.701, 2.836, 20.92], [4.183, 6.54, 16.606], [2.557, 4.724, 15.055], [0.956, 10.371, 19.398], [0.068, 4.946, 20.02], [8.923, 2.701, 20.932], [1.879, 9.497, 24.694], [5.39, 7.883, 21.085], [1.877, 2.813, 23.168], [1.901, 3.869, 19.542], [5.377, 8.062, 23.174], [6.096, 6.67, 17.442], [3.628, 6.659, 22.688], [10.295, 3.623, 14.184], [8.879, 9.493, 24.698], [7.127, 9.181, 22.881], [1.877, 1.437, 24.64], [8.882, 7.611, 21.013], [3.318, 0.364, 17.635], [3.63, 0.148, 24.265], [1.056, 0.514, 17.586], [0.141, 6.897, 20.468], [1.878, 6.687, 24.643], [0.128, 9.18, 22.878], [0.13, 6.66, 22.687], [6.542, 7.631, 15.601], [0.127, 3.93, 22.875], [5.378, 2.814, 23.168], [7.129, 0.146, 24.266], [1.875, 4.246, 24.694], [7.126, 6.661, 22.687], [9.408, 3.774, 17.078], [3.626, 1.41, 22.684], [7.128, 5.397, 24.267], [0.13, 1.409, 22.682], [8.878, 2.813, 23.168], [1.797, 7.814, 21.034], [5.379, 4.242, 24.697], [8.832, 0.192, 20.558], [3.627, 5.397, 24.269], [7.129, 1.409, 22.683], [0.745, 4.088, 16.104], [0.128, 5.396, 24.266], [8.878, 6.684, 24.641], [0.08, 1.159, 20.61], [3.628, 3.931, 22.88], [3.087, 7.848, 18.667], [8.878, 8.063, 23.172], [7.597, 5.017, 19.842], [3.631, 9.183, 22.877], [8.878, 1.433, 24.636], [1.529, 4.67, 17.736], [1.879, 8.063, 23.171], [3.312, 8.667, 16.923], [0.129, 0.148, 24.264], [4.857, 2.207, 16.238], [3.622, 7.088, 20.395], [7.333, 0.942, 15.664], [5.377, 9.491, 24.702], [3.802, 3.056, 18.634], [8.878, 4.244, 24.695], [1.672, 2.559, 21.028], [9.126, 3.742, 19.155], [0.448, 1.459, 11.51], [5.73, 3.962, 19.292], [5.379, 1.431, 24.635], [7.128, 3.931, 22.878], [5.375, 6.682, 24.643], [4.542, 6.563, 13.886], [5.659, 8.074, 14.257], [9.853, 0.755, 16.404], [3.38, 6.205, 15.1], [2.273, 7.49, 15.206], [9.589, 7.015, 16.921], [0.033, 6.068, 15.797], [5.329, 6.004, 19.4], [7.302, 2.647, 18.744], [6.155, 9.556, 13.313], [0.851, 10.375, 13.844], [1.136, 3.862, 11.471], [2.67, 0.035, 11.952], [5.329, 8.811, 17.577], [7.324, 3.22, 16.151], [7.137, 7.899, 18.902], [0.32, 7.784, 13.962], [5.994, 4.63, 17.303], [3.586, 2.015, 17.214], [9.406, 8.408, 15.961], [2.93, 5.256, 20.338], [1.922, 2.266, 16.572], [8.522, -0.17, 15.946], [6.213, 10.488, 19.504], [1.5, 0.958, 12.853], [-0.225, 7.274, 18.464]]}, "run_times": ["melt and quench of 2 cells with the learned potential PET-MAD, 64 runs (170 atoms): 3,049 to 9,246 s each on 4 vCPUs (AMD EPYC).", "r²SCAN relaxation, 128 runs (170 atoms): 120 to 1,245 s each on 16 vCPUs (AMD EPYC, Intel Xeon).", "HSE06 single point, 4 runs (170 atoms): 857 to 1,393 s each on 16 vCPUs (AMD EPYC, Intel Xeon)."]}